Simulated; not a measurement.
{"formula": "K3Ba2PaO6", "space_group": "C2/m", "property": "Bader charges", "method": {"name": "r²SCAN, with Bader's analysis of the density", "program": "our DFT code", "known_error": "In our tests on over 100 crystals, our DFT code's and VASP's mean charges of an element differed by 0.01 e in the median, and by about 0.3 e at most, in perchlorates, where our DFT code's match a calculation with all the electrons."}, "notes": ["A Bader charge is not an oxidation state: in a salt it's usually smaller, and in an alloy it also counts how the atoms share the space.", "Our own script averages the atoms' charges, and gives any maximum of the density on a bond between two like atoms of a non-metal or metalloid to those atoms.", "The values leave out spin–orbit coupling.", "The remaining notes are on the crystal's structure and ground state.", "Few compounds of Pa have been made, so a missing competing phase is likelier than usual.", "Where empty 5f levels set the gap, that in r²SCAN can be far narrower than a hybrid functional's, and we haven't tested it against measurement.", "With spin–orbit coupling a gap in r²SCAN is usually too narrow, so it needn't be nearer the real one than the gap without."], "values": {"mean_charges_e": {"K": 0.82, "Ba": 1.51, "Pa": 2.83, "O": -1.38}, "mean_basin_volumes_Å3": {"K": 20.8, "Ba": 25.1, "Pa": 16.1, "O": 17.6}}, "structure": {"cell": {"a": 6.607, "b": 11.47, "c": 6.577, "beta": 109.8}, "sites": [["K", "2a", 0, 0, 0], ["K", "4g", 0, 0.3404, 0], ["Ba", "4h", 0, 0.1672, 0.5], ["Pa", "2d", 0, 0.5, 0.5], ["O", "4i", 0.285, 0, 0.694], ["O", "8j", 0.2055, 0.3606, 0.699]], "relaxed_in": "r²SCAN", "starting_structure": "a calculated one from the Alexandria database"}, "ground_state": {"method": "r²SCAN", "program": "our DFT code", "energy_above_hull_meV_per_atom": 0, "magnetic_order": "none"}, "run_times": {"this_property": ["Our DFT code, r²SCAN single point with Bader charges (12 atoms, 192 k-points): 52 s on 4 vCPUs (Intel Xeon)."]}}